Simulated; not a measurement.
{"formula": "YCuAl3", "space_group": "Pnma", "property": "plasma frequency and Fermi velocity", "method": {"name": "r²SCAN", "program": "The DFT code and BoltzTraP2 26.3.1", "known_error": "In our tests on 28 metals, its plasma frequencies missed the measured ones by 13% in the median and were mostly too high, most of all in the magnets Fe and FeSn, at 1.7 and 2.6 times the measured."}, "notes": ["BoltzTraP2 interpolated the bands from 276 irreducible k-points. The sums over the Fermi surface are at 300 K, without spin–orbit coupling. The plasma frequency is Drude's, unscreened. All electrons are taken to have one mean free path λ, which isn't calculated. Correlations that make electrons heavier are left out."], "values": {"plasma_frequency_eV": 3.58, "rms_fermi_velocity_1e5_m_per_s": 5.79, "resistivity_times_mean_free_path_1e-16_ohm_m2": 23.1, "lowest_plasma_frequency_eV": 2.47, "highest_plasma_frequency_eV": 4.78, "resistivity_times_mean_free_path_along_best_axis_1e-16_ohm_m2": 13.5, "resistivity_times_mean_free_path_along_worst_axis_1e-16_ohm_m2": 42.4}, "structure": {"cell": {"a": 8.25, "b": 4.04, "c": 10.68}, "sites": [["Y", "4c", 0.1792, 0.25, 0.0026], ["Cu", "4c", 0.1101, 0.25, 0.3614], ["Al", "4c", 0.0604, 0.25, 0.5893], ["Al", "4c", 0.3579, 0.25, 0.7173], ["Al", "4c", 0.388, 0.25, 0.2844]], "relaxed_in": "r²SCAN", "starting_structure": "a calculated one from the Alexandria database"}, "ground_state": {"method": "r²SCAN", "program": "dft", "energy_above_hull_meV_per_atom": 29, "magnetic_order": "none"}, "notes_on_the_results": {"notes": ["The plasma frequency is 4.78 eV along b, 3.09 along a and 2.47 along c, with a root mean square of 3.58. On their own k-mesh, these sums have 0.26 states per eV and atom at the Fermi level.", "The resistivity times λ is 13.5 × 10⁻¹⁶ Ω m² along b, 30.9 along a and 42.4 along c, with a harmonic mean of 23.1.", "The remaining notes are on the crystal's structure and ground state.", "The crystal lies 29 meV per atom above another structure of this formula, one built by analogy with a form of HoCuAl₃, in space group I4mm."]}, "run_times": {"this_property": ["r²SCAN single point with band energies, 5 runs (20 atoms, 120 k-points): from 12 s (bands at 120 k-points) to 52 s (bands at 320 k-points) on 16 vCPUs, summing to 2.2 min.", "BoltzTraP2, band interpolation and Boltzmann transport, 3 runs (20 atoms): from 3 s (9 bands, 46 irreducible k-points) to 4 s (10 bands, 120 irreducible k-points) on 4 vCPUs (Intel Xeon), summing to 10 s.", "Together these used 36 vCPU-minutes."]}}